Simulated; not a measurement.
{"material": "amorphous Hf₀.₆Y₀.₄O₁.₅₄N₀.₁₇ on SiGe", "family": "amorphous insulators on silicon, germanium and other cubic channels", "design": {"channel": "SiGe", "host": "Hf", "guest": "Y", "share": 0.4, "nitrogen": 0.1}, "what": "one periodic stack of amorphous Hf₀.₆Y₀.₄O₁.₅₄N₀.₁₇ and SiGe(001), with two interfaces", "formula": "Hf26Y17Ge44N9O80Si44", "method": "A stack is periodic, with two abrupt interfaces on SiGe(001), and has no native oxide, interlayer, hydrogen or fixed charge. The insulator has just enough extra anions to take the electrons of the faces' cut bonds. The channel is an unstrained, ordered cell of eight atoms, and not a random alloy. The insulator was melted and quenched between the faces by the learned potential PET-MAD, with every mass set to 25 u, under restraints that keep the channel whole, its back bonds free of anions, the anions apart and the film unpolarised. Then r²SCAN relaxed it for up to about eight steps at one k-point, with the channel's inner planes held, and lined up the two sides by the potentials at their atoms. The insulator's edges are medians over 6 cells of the glass alone, which PET-MAD quenched and r²SCAN relaxed. They are from PBE0 with 1/ε∞ of exact exchange, in one snapshot of PET-MAD's zero-point and 300 K vibrations. The channel's edges are HSE06's at r²SCAN's lattice, with the valence edge raised as spin–orbit coupling raises r²SCAN's. The code is our DFT code, but for the channel's lattice and spin–orbit shift and the glass's ε∞, which are VASP's.", "check_against_measurements": {"summary": "This method failed its check, against internal photoemission from one group on 12 channels and photoemission from seven groups on silicon. Between channels, a change in the insulator's conduction edge over the channel's valence edge was 0.68 eV off (root mean square), where 0.5 was allowed and predicting no change gives 0.70. A change of insulator was 0.69 eV off for electrons, against 0.64, and 0.87 for holes, against 0.92. Without silica, both were about twice as far off as predicting no change. Against internal photoemission, the conduction edges of insulators other than silica lay 0.5 eV too low on silicon, on average, and 0.5 eV too high on germanium. Barriers for holes were 0.7 eV too high on average, and Al₂O₃'s and HfO₂'s on silicon 0.9 to 2.3 eV too high. Nine of the alloy channels weren't compared, SiGe among them. The channel's gap, which the barrier for electrons subtracts, is unchecked, as are the density, the permittivity and the bonds.", "properties": {}}, "caveats": ["The potential feels no long-range field, and it sets where the ions near the interface end up, and so the interface's dipole. Melting eight pairs again in r²SCAN moved their mean barriers by up to 0.7 eV, and the standard errors leave that out.", "A stack has a gap if r²SCAN gives it over 0.3 eV at its one k-point. The others are averaged in, and the mean is unsound if they are the majority.", "By our own rule, a cell is partly crystallised if its cations' strongest Bragg peak is over half a perfect crystal's. Glassy ones have 0.15 to 0.4 of it, and some lie between.", "The hybrid's gaps of these glasses can miss those of real films by about 2 eV either way. Silica's is 9.9 eV against a measured 8.9 (Afanas'ev and Stesmans, 2000)."], "this_stack": {"electron_barrier_ev": 1.865, "hole_barrier_ev": 2.473, "r2scan_gap_at_one_k_point_ev": 1.19}, "mean_of_all_stacks": {"electron_barrier_ev": 1.883, "hole_barrier_ev": 2.455, "percent_with_a_gap": 90.0}, "partly_crystallised": false, "strongest_bragg_peak_of_the_cations": 0.407, "mean_atom_of_the_channel_faces": {"bonds_to_insulator_anions": 2.062, "bonds_to_insulator_cations": 0.0, "bonds_along_the_face": 0.0, "share_with_under_four_bonds": 0.062}, "largest_force_left_ev_angstrom": 0.154, "quench_ps": 13.8, "structure_from_learned_potential": {"lattice_angstrom": [[11.106, 0.0, 0.0], [0.0, 11.106, 0.0], [0.0, 0.0, 30.56]], "sites_fractional": [["Si", 0.9843, 0.9724, 0.4592], ["Ge", 0.2664, 0.2494, 0.4646], ["Si", 0.0554, 0.4744, 0.4705], ["Ge", 0.2525, 0.7141, 0.4604], ["Si", 0.5232, 0.039, 0.4536], ["Ge", 0.7344, 0.2357, 0.4508], ["Si", 0.4926, 0.4757, 0.452], ["Ge", 0.765, 0.7749, 0.4527], ["Si", 0.136, 0.3617, 0.412], ["Ge", 0.3811, 0.1375, 0.4085], ["Si", 0.1285, 0.8673, 0.416], ["Ge", 0.3881, 0.6192, 0.4077], ["Si", 0.6178, 0.3671, 0.405], ["Ge", 0.8886, 0.1168, 0.4111], ["Si", 0.6201, 0.8875, 0.4107], ["Ge", 0.8742, 0.6242, 0.4095], ["Si", 0.0052, 0.2502, 0.3655], ["Ge", 0.2489, 0.999, 0.3674], ["Si", 0.0117, 0.748, 0.366], ["Ge", 0.247, 0.4987, 0.3644], ["Si", 0.5011, 0.2483, 0.3599], ["Ge", 0.7498, 0.0037, 0.3641], ["Si", 0.506, 0.7541, 0.3647], ["Ge", 0.7451, 0.4983, 0.3635], ["Si", 0.1223, 0.125, 0.318], ["Ge", 0.3778, 0.375, 0.318], ["Si", 0.1223, 0.625, 0.318], ["Ge", 0.3778, 0.875, 0.318], ["Si", 0.6223, 0.125, 0.318], ["Ge", 0.8778, 0.375, 0.318], ["Si", 0.6223, 0.625, 0.318], ["Ge", 0.8778, 0.875, 0.318], ["Si", 0.0027, 0.0, 0.2726], ["Ge", 0.2472, 0.25, 0.2726], ["Si", 0.0027, 0.5, 0.2726], ["Ge", 0.2472, 0.75, 0.2726], ["Si", 0.5027, 0.0, 0.2726], ["Ge", 0.7472, 0.25, 0.2726], ["Si", 0.5027, 0.5, 0.2726], ["Ge", 0.7472, 0.75, 0.2726], ["Si", 0.1223, 0.375, 0.2271], ["Ge", 0.3778, 0.125, 0.2271], ["Si", 0.1223, 0.875, 0.2271], ["Ge", 0.3778, 0.625, 0.2271], ["Si", 0.6223, 0.375, 0.2271], ["Ge", 0.8778, 0.125, 0.2271], ["Si", 0.6223, 0.875, 0.2271], ["Ge", 0.8778, 0.625, 0.2271], ["Si", 0.0027, 0.25, 0.1817], ["Ge", 0.2472, 0.0, 0.1817], ["Si", 0.0027, 0.75, 0.1817], ["Ge", 0.2472, 0.5, 0.1817], ["Si", 0.5027, 0.25, 0.1817], ["Ge", 0.7472, 0.0, 0.1817], ["Si", 0.5027, 0.75, 0.1817], ["Ge", 0.7472, 0.5, 0.1817], ["Si", 0.1223, 0.125, 0.1363], ["Ge", 0.3778, 0.375, 0.1363], ["Si", 0.1223, 0.625, 0.1363], ["Ge", 0.3778, 0.875, 0.1363], ["Si", 0.6223, 0.125, 0.1363], ["Ge", 0.8778, 0.375, 0.1363], ["Si", 0.6223, 0.625, 0.1363], ["Ge", 0.8778, 0.875, 0.1363], ["Si", 0.0082, 0.9946, 0.0896], ["Ge", 0.2475, 0.2429, 0.0937], ["Si", 0.9942, 0.5051, 0.0911], ["Ge", 0.2455, 0.7523, 0.0873], ["Si", 0.506, 0.9967, 0.0913], ["Ge", 0.7512, 0.249, 0.0874], ["Si", 0.5103, 0.5008, 0.0918], ["Ge", 0.7505, 0.7451, 0.0892], ["Si", 0.1132, 0.3649, 0.0537], ["Ge", 0.3871, 0.1293, 0.0477], ["Si", 0.1129, 0.8705, 0.0354], ["Ge", 0.3993, 0.6376, 0.0477], ["Si", 0.6347, 0.3926, 0.0425], ["Ge", 0.8882, 0.117, 0.0443], ["Si", 0.6212, 0.8726, 0.0451], ["Ge", 0.8999, 0.6488, 0.0402], ["Si", 0.0068, 0.2491, 0.0005], ["Ge", 0.2554, 0.012, 0.9996], ["Si", 0.9871, 0.8268, 0.9707], ["Ge", 0.2677, 0.4824, 0.0231], ["Si", 0.4842, 0.2849, 0.0068], ["Ge", 0.7615, 0.983, 0.0002], ["Si", 0.5189, 0.7487, 0.9934], ["Ge", 0.7371, 0.5504, 0.9922], ["O", 0.292, 0.0464, 0.7991], ["Y", 0.1395, 0.2609, 0.7061], ["Hf", 0.9122, 0.6642, 0.7078], ["O", 0.638, 0.2933, 0.6361], ["Hf", 0.4502, 0.9865, 0.5559], ["Hf", 0.8658, 0.437, 0.777], ["O", 0.3788, 0.3989, 0.4732], ["N", 0.8988, 0.5489, 0.5568], ["O", 0.5015, 0.9919, 0.8695], ["Hf", 0.8558, 0.3593, 0.9155], ["Y", 0.356, 0.8783, 0.8963], ["O", 0.5422, 0.5146, 0.8597], ["O", 0.9482, 0.1912, 0.8873], ["O", 0.6222, 0.1341, 0.4776], ["N", 0.9947, 0.3279, 0.8047], ["N", 0.956, 0.0327, 0.7968], ["O", 0.2726, 0.03, 0.5678], ["O", 0.9297, 0.6452, 0.6389], ["O", 0.4448, 0.2386, 0.8764], ["Hf", 0.608, 0.9512, 0.8182], ["Hf", 0.1256, 0.6046, 0.776], ["O", 0.3185, 0.5968, 0.7813], ["Y", 0.0719, 0.9976, 0.5702], ["Hf", 0.7687, 0.5088, 0.5121], ["O", 0.8472, 0.8511, 0.982], ["O", 0.1972, 0.2126, 0.873], ["N", 0.9654, 0.8474, 0.72], ["O", 0.6206, 0.5469, 0.6529], ["Y", 0.3513, 0.5745, 0.8548], ["O", 0.4265, 0.8284, 0.5861], ["Y", 0.8518, 0.8064, 0.7888], ["O", 0.129, 0.5602, 0.8419], ["O", 0.6165, 0.8952, 0.5462], ["O", 0.895, 0.3177, 0.9758], ["Hf", 0.1152, 0.3743, 0.8499], ["O", 0.8729, 0.3734, 0.6172], ["Y", 0.3843, 0.7781, 0.7726], ["O", 0.5075, 0.2236, 0.9599], ["O", 0.0799, 0.407, 0.5176], ["O", 0.1724, 0.56, 0.9868], ["Hf", 0.2932, 0.1881, 0.6003], ["O", 0.0894, 0.9535, 0.6385], ["O", 0.1483, 0.5631, 0.5857], ["Y", 0.6676, 0.2355, 0.5608], ["Hf", 0.6204, 0.8755, 0.7139], ["O", 0.7574, 0.2844, 0.789], ["O", 0.2597, 0.882, 0.7325], ["Hf", 0.8038, 0.31, 0.6754], ["O", 0.0113, 0.4401, 0.9024], ["O", 0.1369, 0.7982, 0.5583], ["N", 0.9443, 0.6059, 0.7707], ["O", 0.3341, 0.3547, 0.5807], ["O", 0.6655, 0.4656, 0.5676], ["O", 0.149, 0.9642, 0.8615], ["O", 0.2591, 0.4479, 0.9069], ["Y", 0.3228, 0.2697, 0.9291], ["Y", 0.3518, 0.061, 0.7237], ["O", 0.4969, 0.2712, 0.7936], ["O", 0.1034, 0.1957, 0.9645], ["Hf", 0.749, 0.9009, 0.5909], ["O", 0.04, 0.0369, 0.5004], ["O", 0.445, 0.816, 0.9559], ["O", 0.7654, 0.3234, 0.5002], ["Hf", 0.6172, 0.3788, 0.8248], ["O", 0.7001, 0.9167, 0.6548], ["Hf", 0.1267, 0.8545, 0.6883], ["O", 0.7173, 0.297, 0.8789], ["N", 0.4896, 0.1406, 0.5889], ["O", 0.2329, 0.7232, 0.6465], ["Hf", 0.2843, 0.7264, 0.5844], ["Y", 0.7121, 0.6408, 0.8721], ["O", 0.8797, 0.8747, 0.4718], ["O", 0.2809, 0.3818, 0.8196], ["O", 0.3711, 0.4794, 0.6784], ["Hf", 0.2044, 0.5444, 0.6702], ["O", 0.6196, 0.6559, 0.9725], ["Hf", 0.634, 0.5846, 0.7169], ["O", 0.4063, 0.7638, 0.8427], ["Hf", 0.1296, 0.9689, 0.7867], ["Hf", 0.8683, 0.1729, 0.8255], ["O", 0.3312, 0.6937, 0.512], ["Hf", 0.9968, 0.6916, 0.5794], ["Y", 0.3773, 0.4196, 0.7522], ["O", 0.5715, 0.4813, 0.7653], ["O", 0.0262, 0.9317, 0.9347], ["Y", 0.8992, 0.0437, 0.7219], ["O", 0.0078, 0.7054, 0.9412], ["O", 0.5738, 0.5289, 0.4915], ["O", 0.505, 0.0077, 0.6829], ["O", 0.9149, 0.8533, 0.5738], ["O", 0.732, 0.1492, 0.6949], ["O", 0.1247, 0.7851, 0.7996], ["N", 0.7458, 0.7258, 0.7242], ["Hf", 0.7732, 0.5512, 0.6145], ["O", 0.4095, 0.584, 0.5794], ["O", 0.1193, 0.0577, 0.7264], ["Y", 0.4857, 0.4336, 0.6213], ["O", 0.7115, 0.0507, 0.9528], ["O", 0.2994, 0.2387, 0.7504], ["O", 0.7225, 0.0714, 0.844], ["O", 0.8806, 0.7397, 0.8565], ["O", 0.9135, 0.5229, 0.4612], ["O", 0.9491, 0.2326, 0.699], ["Y", 0.6084, 0.1346, 0.9036], ["Y", 0.2835, 0.4844, 0.5309], ["N", 0.7491, 0.0854, 0.5934], ["O", 0.1143, 0.402, 0.6477], ["O", 0.2299, 0.7056, 0.9014], ["O", 0.1075, 0.2217, 0.585], ["N", 0.8044, 0.4713, 0.709], ["O", 0.7314, 0.9531, 0.7594], ["O", 0.7063, 0.708, 0.5936], ["O", 0.7699, 0.5108, 0.9346], ["O", 0.4992, 0.9422, 0.7653], ["O", 0.3656, 0.3725, 0.9932], ["O", 0.4388, 0.9809, 0.4909], ["O", 0.2673, 0.0423, 0.9407], ["Hf", 0.0918, 0.0852, 0.9069], ["O", 0.7671, 0.4999, 0.8273], ["Y", 0.0577, 0.7894, 0.8721], ["Hf", 0.1337, 0.5691, 0.9268], ["Hf", 0.6227, 0.101, 0.6453], ["O", 0.1474, 0.5904, 0.4762], ["O", 0.1751, 0.4577, 0.731], ["O", 0.2861, 0.1772, 0.6638], ["Y", 0.5583, 0.7002, 0.5457], ["Hf", 0.0383, 0.3892, 0.5875], ["O", 0.1115, 0.6644, 0.7089], ["Hf", 0.3462, 0.2096, 0.8212], ["O", 0.7329, 0.689, 0.5005], ["O", 0.6668, 0.7882, 0.8254], ["O", 0.5097, 0.7264, 0.7194]]}, "structure_after_r2scan": {"lattice_angstrom": [[11.106, 0.0, 0.0], [0.0, 11.106, 0.0], [0.0, 0.0, 30.56]], "sites_fractional": [["Si", 0.9791, 0.9776, 0.4577], ["Ge", 0.2647, 0.2532, 0.4642], ["Si", 0.0499, 0.4804, 0.4686], ["Ge", 0.246, 0.7203, 0.458], ["Si", 0.5187, 0.0402, 0.4516], ["Ge", 0.7285, 0.2394, 0.4497], ["Si", 0.4858, 0.4803, 0.4512], ["Ge", 0.7642, 0.7788, 0.4513], ["Si", 0.1329, 0.3634, 0.4115], ["Ge", 0.3775, 0.1403, 0.4074], ["Si", 0.1247, 0.872, 0.4152], ["Ge", 0.3832, 0.6234, 0.4069], ["Si", 0.6128, 0.3699, 0.4048], ["Ge", 0.8836, 0.1225, 0.4108], ["Si", 0.6183, 0.8879, 0.41], ["Ge", 0.8686, 0.6285, 0.4083], ["Si", 0.0042, 0.2515, 0.3649], ["Ge", 0.2485, 0.9993, 0.3663], ["Si", 0.011, 0.7482, 0.3656], ["Ge", 0.2451, 0.4975, 0.3639], ["Si", 0.4994, 0.2481, 0.3592], ["Ge", 0.7489, 0.0042, 0.3636], ["Si", 0.505, 0.7542, 0.3639], ["Ge", 0.7444, 0.4972, 0.3632], ["Si", 0.1223, 0.125, 0.318], ["Ge", 0.3778, 0.375, 0.318], ["Si", 0.1223, 0.625, 0.318], ["Ge", 0.3778, 0.875, 0.318], ["Si", 0.6223, 0.125, 0.318], ["Ge", 0.8778, 0.375, 0.318], ["Si", 0.6223, 0.625, 0.318], ["Ge", 0.8778, 0.875, 0.318], ["Si", 0.0027, 0.0, 0.2726], ["Ge", 0.2472, 0.25, 0.2726], ["Si", 0.0027, 0.5, 0.2726], ["Ge", 0.2472, 0.75, 0.2726], ["Si", 0.5027, 0.0, 0.2726], ["Ge", 0.7472, 0.25, 0.2726], ["Si", 0.5027, 0.5, 0.2726], ["Ge", 0.7472, 0.75, 0.2726], ["Si", 0.1223, 0.375, 0.2271], ["Ge", 0.3778, 0.125, 0.2271], ["Si", 0.1223, 0.875, 0.2271], ["Ge", 0.3778, 0.625, 0.2271], ["Si", 0.6223, 0.375, 0.2271], ["Ge", 0.8778, 0.125, 0.2271], ["Si", 0.6223, 0.875, 0.2271], ["Ge", 0.8778, 0.625, 0.2271], ["Si", 0.0027, 0.25, 0.1817], ["Ge", 0.2472, 0.0, 0.1817], ["Si", 0.0027, 0.75, 0.1817], ["Ge", 0.2472, 0.5, 0.1817], ["Si", 0.5027, 0.25, 0.1817], ["Ge", 0.7472, 0.0, 0.1817], ["Si", 0.5027, 0.75, 0.1817], ["Ge", 0.7472, 0.5, 0.1817], ["Si", 0.1223, 0.125, 0.1363], ["Ge", 0.3778, 0.375, 0.1363], ["Si", 0.1223, 0.625, 0.1363], ["Ge", 0.3778, 0.875, 0.1363], ["Si", 0.6223, 0.125, 0.1363], ["Ge", 0.8778, 0.375, 0.1363], ["Si", 0.6223, 0.625, 0.1363], ["Ge", 0.8778, 0.875, 0.1363], ["Si", 0.005, 0.9954, 0.0901], ["Ge", 0.2484, 0.2441, 0.0941], ["Si", 0.993, 0.5061, 0.0912], ["Ge", 0.2438, 0.7549, 0.0867], ["Si", 0.5006, 0.0006, 0.0902], ["Ge", 0.7459, 0.2532, 0.0891], ["Si", 0.5075, 0.5035, 0.0918], ["Ge", 0.7493, 0.7466, 0.0892], ["Si", 0.1146, 0.3673, 0.0542], ["Ge", 0.383, 0.1353, 0.0453], ["Si", 0.1084, 0.875, 0.0349], ["Ge", 0.396, 0.6383, 0.0467], ["Si", 0.6318, 0.3942, 0.0423], ["Ge", 0.878, 0.1183, 0.0477], ["Si", 0.6195, 0.8755, 0.0454], ["Ge", 0.904, 0.6535, 0.0402], ["Si", 0.0051, 0.2419, 0.0062], ["Ge", 0.2263, 0.0452, 0.9967], ["Si", 0.9869, 0.8357, 0.9701], ["Ge", 0.2662, 0.4833, 0.0219], ["Si", 0.4819, 0.2884, 0.0053], ["Ge", 0.7586, 0.9861, 0.0006], ["Si", 0.5207, 0.749, 0.9944], ["Ge", 0.7405, 0.5525, 0.9945], ["O", 0.2813, 0.0612, 0.7968], ["Y", 0.1274, 0.273, 0.704], ["Hf", 0.8985, 0.675, 0.7062], ["O", 0.6252, 0.3021, 0.635], ["Hf", 0.4359, 0.9948, 0.5533], ["Hf", 0.8542, 0.4446, 0.7758], ["O", 0.374, 0.4033, 0.4734], ["N", 0.8889, 0.556, 0.5556], ["O", 0.4976, 0.0039, 0.8699], ["Hf", 0.8607, 0.3625, 0.9164], ["Y", 0.3582, 0.8846, 0.8979], ["O", 0.5339, 0.523, 0.86], ["O", 0.9551, 0.1984, 0.8876], ["O", 0.6171, 0.1356, 0.4756], ["N", 0.9845, 0.3401, 0.8068], ["N", 0.9474, 0.0459, 0.7958], ["O", 0.2605, 0.0394, 0.5659], ["O", 0.9166, 0.6542, 0.6374], ["O", 0.4664, 0.2644, 0.8675], ["Hf", 0.601, 0.9596, 0.8171], ["Hf", 0.1123, 0.6173, 0.7748], ["O", 0.3062, 0.611, 0.7797], ["Y", 0.0596, 0.007, 0.5685], ["Hf", 0.7603, 0.5148, 0.5108], ["O", 0.8467, 0.8588, 0.9811], ["O", 0.2042, 0.2249, 0.8734], ["N", 0.9518, 0.8589, 0.7187], ["O", 0.6076, 0.5581, 0.6513], ["Y", 0.3459, 0.5895, 0.8524], ["O", 0.4139, 0.8378, 0.5842], ["Y", 0.8447, 0.8161, 0.7881], ["O", 0.1214, 0.5711, 0.8409], ["O", 0.6037, 0.9037, 0.5442], ["O", 0.9089, 0.3087, 0.9746], ["Hf", 0.1116, 0.3855, 0.8493], ["O", 0.8629, 0.3822, 0.617], ["Y", 0.3755, 0.7909, 0.7705], ["O", 0.5117, 0.2351, 0.957], ["O", 0.0743, 0.4172, 0.5165], ["O", 0.1721, 0.5632, 0.9856], ["Hf", 0.2812, 0.1973, 0.5981], ["O", 0.0776, 0.9644, 0.637], ["O", 0.1372, 0.5725, 0.5853], ["Y", 0.656, 0.2441, 0.5589], ["Hf", 0.6103, 0.8866, 0.7125], ["O", 0.747, 0.2917, 0.7893], ["O", 0.2473, 0.8933, 0.7318], ["Hf", 0.7912, 0.3208, 0.6747], ["O", 0.0142, 0.4466, 0.9036], ["O", 0.1263, 0.8068, 0.5572], ["N", 0.9315, 0.6142, 0.7694], ["O", 0.3226, 0.3645, 0.5795], ["O", 0.6572, 0.4706, 0.566], ["O", 0.141, 0.9747, 0.8585], ["O", 0.2617, 0.4639, 0.9046], ["Y", 0.344, 0.294, 0.9212], ["Y", 0.3391, 0.0729, 0.7209], ["O", 0.4892, 0.2837, 0.7855], ["O", 0.1059, 0.165, 0.9757], ["Hf", 0.7364, 0.9097, 0.5886], ["O", 0.0336, 0.0437, 0.4988], ["O", 0.451, 0.8134, 0.9549], ["O", 0.7576, 0.3282, 0.4988], ["Hf", 0.6039, 0.3821, 0.8251], ["O", 0.6834, 0.9239, 0.6518], ["Hf", 0.1133, 0.867, 0.6871], ["O", 0.725, 0.3009, 0.8784], ["N", 0.4778, 0.148, 0.5867], ["O", 0.2212, 0.7343, 0.6456], ["Hf", 0.2731, 0.7348, 0.5835], ["Y", 0.7068, 0.6466, 0.8708], ["O", 0.8752, 0.8805, 0.4717], ["O", 0.2761, 0.3943, 0.8177], ["O", 0.3575, 0.4915, 0.6766], ["Hf", 0.1905, 0.5562, 0.6689], ["O", 0.6237, 0.6569, 0.9752], ["Hf", 0.6213, 0.5954, 0.7158], ["O", 0.401, 0.7781, 0.8409], ["Hf", 0.1191, 0.9808, 0.785], ["Hf", 0.8626, 0.1855, 0.8263], ["O", 0.3213, 0.701, 0.5104], ["Hf", 0.9851, 0.7015, 0.5779], ["Y", 0.3665, 0.4355, 0.7495], ["O", 0.5578, 0.4981, 0.7659], ["O", 0.0282, 0.938, 0.9333], ["Y", 0.8868, 0.0569, 0.7221], ["O", 0.0055, 0.7126, 0.9413], ["O", 0.5638, 0.5381, 0.4907], ["O", 0.4944, 0.0212, 0.6822], ["O", 0.9037, 0.8629, 0.5729], ["O", 0.7242, 0.1565, 0.6924], ["O", 0.1067, 0.7966, 0.7983], ["N", 0.7329, 0.7365, 0.7235], ["Hf", 0.7603, 0.5599, 0.6131], ["O", 0.399, 0.5933, 0.5777], ["O", 0.108, 0.0683, 0.7241], ["Y", 0.4738, 0.4443, 0.6199], ["O", 0.7134, 0.058, 0.9533], ["O", 0.2861, 0.2518, 0.7488], ["O", 0.7186, 0.0766, 0.8432], ["O", 0.8749, 0.7461, 0.856], ["O", 0.9081, 0.527, 0.4595], ["O", 0.9347, 0.2535, 0.7041], ["Y", 0.6146, 0.1396, 0.9028], ["Y", 0.2744, 0.4937, 0.5293], ["N", 0.7387, 0.0943, 0.5914], ["O", 0.101, 0.4128, 0.6469], ["O", 0.2271, 0.7183, 0.9005], ["O", 0.0946, 0.2309, 0.5843], ["N", 0.7882, 0.4828, 0.7081], ["O", 0.7215, 0.9627, 0.7587], ["O", 0.6948, 0.715, 0.5905], ["O", 0.7732, 0.5099, 0.9374], ["O", 0.4901, 0.9535, 0.7646], ["O", 0.3636, 0.376, 0.9904], ["O", 0.4298, 0.9861, 0.4883], ["O", 0.2674, 0.05, 0.938], ["Hf", 0.0982, 0.0906, 0.9046], ["O", 0.7548, 0.5059, 0.8263], ["Y", 0.052, 0.7979, 0.8711], ["Hf", 0.1322, 0.5802, 0.9262], ["Hf", 0.6117, 0.1102, 0.6432], ["O", 0.1404, 0.5974, 0.4732], ["O", 0.1634, 0.4705, 0.7298], ["O", 0.2749, 0.1889, 0.6616], ["Y", 0.546, 0.7093, 0.5427], ["Hf", 0.0269, 0.3991, 0.5865], ["O", 0.0979, 0.6769, 0.7079], ["Hf", 0.343, 0.2233, 0.8155], ["O", 0.7249, 0.6951, 0.4988], ["O", 0.6603, 0.7977, 0.8256], ["O", 0.4984, 0.7395, 0.7174]]}, "definitions": "The barrier for holes is the channel's valence edge less the insulator's, and that for electrons is the insulator's conduction edge less the channel's. By our own rule, the glass's valence edge passes over one filled level for every 20 anions, which in oxides usually puts it 0.2 to 0.7 eV under the highest, and with nitrogen can put it further. Its conduction edge passes over up to as many empty levels that are spread over fewer than ten atoms.", "run_times": ["r²SCAN and HSE06 on the channel's crystal in our DFT code (8 atoms): 40 s on 16 vCPUs (AMD EPYC).", "melt, quench and vibrations of the glass with PET-MAD, 6 runs (95 atoms): 874 to 1,043 s each on 4 vCPUs (Intel Xeon).", "r²SCAN relaxation of the glass in our DFT code, 6 runs (95 atoms): 174 to 1,199 s each on 16 vCPUs (AMD EPYC, Intel Xeon).", "levels of the glass in our DFT code, once with HSE06 and twice with dielectric-dependent PBE0, 6 runs (95 atoms): 443 to 606 s each on 16 vCPUs (AMD EPYC, Intel Xeon).", "melt and quench of the insulator on the channel with PET-MAD, 10 runs (220 atoms): 545 to 1,591 s each on 16 vCPUs (AMD EPYC, Intel Xeon).", "r²SCAN relaxation of the stack in our DFT code, 10 runs (220 atoms): 201 to 731 s each on 16 vCPUs (AMD EPYC, Intel Xeon)."]}